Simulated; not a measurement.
{"formula": "MgAu5Zn4", "space_group": "P4/mmm", "property": "optical response and colour of a metal", "method": {"name": "r²SCAN", "program": "dft", "known_error": "In our tests on 21 metals, its reflectance near 633 nm missed the measured one by 4 percentage points in the median, but by 19 to 28 in copper, TiN and AuAl₂, and in an earlier test by 38 in VN."}, "notes": ["The spectrum is that of independent particles, without local fields or spin–orbit coupling. The free electrons' damping isn't calculated, but taken as 0.1 eV. The transitions between bands are smeared by 0.1 eV, and their lifetimes, which would smooth peaks and dips, are left out.", "A reflectance is a flat surface's at normal incidence, and the colour is that of its mirror reflection in daylight. They and ε are means over polarisations. The film is free-standing and has that mean ε, and the sunlight is AM1.5G. The sphere is far smaller than the wavelength, and a value for a range is a mean over photon energy.", "r²SCAN puts the filled d bands of Au too high, so any transitions from them begin too low, in a true metal by some tenths of an eV.", "The lowest plasmon is taken as the first energy at which ε₁ rises through zero with an ε₂ under 2, or under 5 if that zero is sharp."], "structure": {"cell": {"a": 3.165, "c": 15.959}, "sites": [["Mg", "1a", 0, 0, 0], ["Au", "1d", 0.5, 0.5, 0.5], ["Au", "2h", 0.5, 0.5, 0.1087], ["Au", "2h", 0.5, 0.5, 0.3039], ["Zn", "2g", 0, 0, 0.2061], ["Zn", "2g", 0, 0, 0.4015]], "relaxed_in": "r²SCAN", "starting_structure": "a calculated one from the Alexandria database"}, "values": {"unscreened_plasma_energy_of_free_electrons_eV": 8.61, "least_unscreened_plasma_energy_over_polarisations_eV": 7.66, "polarisation_of_plasmon_and_onset": "across c", "lowest_plasmon_eV": null, "interband_onset_eV": null, "reflectance_percent": {"450 nm": 75, "550 nm": 73, "633 nm": 75, "650 nm": 75}, "permittivity_at_633_nm": {"ε1": -18, "ε2": 16}, "interband_ε2": {"0.5 eV": 67, "0.75 eV": 25, "1 eV": 21, "1.25 eV": 14, "1.5 eV": 12, "2 eV": 15, "3 eV": 6.5, "5 eV": 3.8}, "plasmonic_quality_−ε1/ε2_at_633_nm": 1.1, "colour_CIELAB": {"L*": 89, "a*": 1, "b*": 0, "C*": 1}, "sunlight_absorbed_by_an_opaque_piece_percent": 18, "daylight_through_a_10_nm_film_percent": 23, "width_of_hyperbolic_range_eV": 0.0, "absorption_of_a_small_sphere_in_water_um2_per_um3": {"400 to 700 nm": 12, "700 to 1350 nm": 2.1}, "mean_interband_ε2_from_800_to_2500_nm": 23}, "ground_state": {"method": "r²SCAN", "program": "dft", "energy_above_hull_meV_per_atom": 10, "magnetic_order": "none"}, "notes_on_the_results": {"notes": ["The free electrons' plasma energy is 8.61 eV (9.0 across c and 7.7 along c). The plasmon is given for light polarised across c, where the crystal conducts best. That polarisation's ε₁ first rises through zero at 6.71 eV, but with an ε₂ of 3.1 that is too damped to count as a plasmon. With such a loss a zero counts only if its width is under a fifth of its energy, and this one's width is 6.31 eV. That polarisation has no plasmon up to 21 eV.", "Up to 8 eV, the mean ε₂ of the transitions between bands has local peaks of 16 at 1.9 eV and 3.8 at 4.9 eV. For light polarised across c, the ε₂ of the transitions between bands is already over 1 at 0.3 eV, the lowest energy that is looked at, so no onset is given.", "At 633 nm, depending on the polarisation, it reflects 73% across c and 79% along c, a contrast of 6 points.", "Between 0.5 and 5 eV, a small sphere of it in water absorbs with its most prominent peak at 4.12 eV, where its cross-section for each volume is 142 μm² per μm³ and ε is −3.5 + 3.0i. The sphere's plasmon needs ε₁ near −3.5 and a small ε₂."]}, "run_times": {"this_property": ["r²SCAN single point with independent-particle optics (10 atoms, 392 k-points, 128 bands, k·p interpolation between the k-points): 1.7 min on 4 vCPUs (AMD EPYC)."]}}